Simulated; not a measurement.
{"formula": "Cu2ZnTiS4", "space_group": "I-42m", "property": "lattice thermal conductivity", "of": {"temperature_K": 600}, "method": {"name": "the phonons' Boltzmann equation with three-phonon, four-phonon and isotope scattering, and wave-like tunnelling between branches, on forces from r²SCAN", "program": "The DFT code, phono3py 4.13 and FourPhonon 1.3, with our own scripts for the force constants", "known_error": "In our tests near 300 K, some in PBEsol, crystals that were too anharmonic for this method or had imaginary modes came out at 0.3 to 4 times the measured value."}, "notes": ["The crystal is taken as perfectly ordered, and any mixing of its elements on one kind of site, as in a solid solution, would usually lower the conductivity, and greatly if their masses differ widely.", "Wavevectors q are in the reciprocal axes of the conventional cell.", "The remaining notes are on the crystal's structure and ground state.", "r²SCAN puts Cu's and Ag's filled d levels too high, so such a compound's gap is typically 0.6 to 1.1 eV too narrow, and can close."], "caution": "Some of these results are doubtful; see the notes after them.", "structure": {"cell": {"a": 5.353, "c": 10.512}, "sites": [["Cu", "4d", 0, 0.5, 0.25], ["Zn", "2a", 0, 0, 0], ["Ti", "2b", 0, 0, 0.5], ["S", "8i", 0.2464, 0.2464, 0.3727]], "relaxed_in": "r²SCAN", "starting_structure": "a calculated one from the Alexandria database"}, "values": {"conductivity_W_per_m_K": null}, "ground_state": {"method": "r²SCAN", "program": "dft", "energy_above_hull_meV_per_atom": 37, "magnetic_order": "none"}, "notes_on_the_results": {"notes": ["The conductivity isn't settled, since in displacements as large as thermal motion's at 600 K the cubic forces are 31.9% of the harmonic ones, and we trust force constants of the lattice at rest only up to 30%. Its phonons' widths are on average 5.9% of their frequencies. The fitted force constants give no imaginary phonon.", "The solution itself came to 2.53 W/(m K), as a mean over directions. That and the figures below may be far off, and count as no values. In our tests, crystals that were too anharmonic mostly came out at 0.4 to 0.9 times their measured conductivities, but CuI at 4 times. The force constants were fitted to the forces in 140 randomly displaced supercells, with Born charges found by perturbation theory with r²SCAN.", "By direction, the solution came to 2.67 W/(m K) in the plane of a and b, and 2.24 along c.", "The heat capacity is 2.14 MJ/(m³ K). In displacements as large as classical thermal motion's, the cubic forces are 32% of the harmonic ones. The strongest bonds set that figure, which says little of a loosely held atom. Over all the modes, most of which carry little heat, the phonons' widths are on average 5.9% of their frequencies, and would be 3.7% without four-phonon scattering. Four-phonon collisions make 37% of the scattering of those that carry the heat.", "Half of the heat is carried by phonons below 35 cm⁻¹, and nine tenths below 70, in a spectrum that reaches 440 and whose widest gap runs from 182 to 255. Half is carried by free paths of over 48 nm, in modes that hold 0.45% of the heat capacity. Half is carried by phonons that are faster than 2.3 km/s, and half by those that live longer than 17 ps. These medians follow whichever modes still carry the heat, so more scattering can raise them.", "By frequency, in steps of 20 cm⁻¹ from zero, the shares of the heat are 17, 35, 34, 6, 2 and 1%, with 4% above 120. By branch, counted from the lowest at each wavevector, the first 6 carry 33, 37, 21, 2, 1 and 1%, and the other 18 together 6%.", "These are the 8 modes with the largest shares of the heat on this mesh of 1,210 wavevectors, each with its number of equivalent wavevectors, its frequency, speed and lifetime, and their joint share: branch 2 at q = (1/11, 0, 0), ×4, 15 cm⁻¹, 2.7 km/s, 130 ps, 6.6%; branch 3 at q = (1/11, 0, 0), ×4, 29 cm⁻¹, 5.0 km/s, 33 ps, 5.5%; branch 3 at q = (1/11, 0, 1/5), ×8, 44 cm⁻¹, 4.8 km/s, 14 ps, 4.2%; branch 1 at q = (1/11, 0, 0), ×4, 15 cm⁻¹, 2.5 km/s, 88 ps, 3.9%; branch 2 at q = (1/11, 0, 1/5), ×8, 24 cm⁻¹, 2.7 km/s, 36 ps, 3.3%; branch 1 at q = (1/11, 0, 1/5), ×8, 16 cm⁻¹, 1.9 km/s, 66 ps, 3.1%; branch 3 at q = (0, 0, 1/5), ×2, 31 cm⁻¹, 4.8 km/s, 32 ps, 3.0%; branch 3 at q = (1/11, 1/11, 0), ×4, 43 cm⁻¹, 5.1 km/s, 18 ps, 2.7%. The modes nearest Γ also stand for the longer waves that the mesh misses, so their shares, and those of the lowest frequencies, depend on the mesh. The four-phonon rates are sampled at random, so the lifetime and share of a mode that is scattered mostly that way can be far off.", "It would be 61% higher without four-phonon scattering, the same with one isotope of each element, and the same by relaxation times, which treat every collision as resisting the flow. Tunnelling between modes gives 7% of it, or 0.19 W/(m K), which is left out of the shares of the heat above. Our own correction for the longest sound waves, which phono3py's mesh samples poorly, gives 15% of the conductivity. In grains of 100 nm, whose walls scatter every phonon, it is 1.64 W/(m K), or 65% as much. That includes 0.19 W/(m K) of tunnelling, which was calculated again with the walls' scattering added to the modes' widths. Of the heat in those grains, tunnelling aside, half is carried below 44 cm⁻¹ and nine tenths below 89, and the lowest three branches carry 85%. With tunnelling, the conductivity within such a grain is 1.71 W/(m K) along a, 1.71 along b and 1.50 along c. Tunnelling isn't calculated again for the mean values without four-phonon scattering and with one isotope of each element, but is held at 0.19 W/(m K).", "By the fitted force constants, the lowest optical mode at Γ is 76 cm⁻¹, moving the atoms mostly along c, with 88% of its kinetic energy on Cu and 12% on S; and the lowest mode of the waves that double the cell, at q = (1/2, 1/2, 0), is 50 cm⁻¹, with 41% of its kinetic energy on Cu, 34% on Zn and 24% on S. A mode can be low because its atoms are heavy, so these shares needn't show which atom is held most loosely.", "At 600 K its phonons are strongly damped. Heat then also shifts their frequencies, which is left out, and can change the value by a third or more.", "A separate calculation of its harmonic spectrum, by frozen waves, found no imaginary mode at its own wavevectors."]}, "run_times": {"this_property": ["Drawing of randomly displaced supercells: 2 s on 4 vCPUs (AMD EPYC).", "r²SCAN single point, 46 runs: from 7 s (24 atoms, 32 k-points) to 30 s (40 atoms, 12 k-points) on 16 vCPUs, summing to 8.6 min.", "r²SCAN single point, 98 runs: from 12 s (24 atoms, 12 k-points) to 67 s (40 atoms, 9 k-points) on 4 vCPUs (Intel Xeon), summing to 50 min.", "r²SCAN DFPT permittivity and Born charges with their ground state (8 atoms, 147 k-points, further k-points of its own for the field's response): 21 s on 16 vCPUs (Intel Xeon).", "phono3py and FourPhonon, phonon Boltzmann transport with three-phonon scattering and randomly sampled four-phonon processes, after a fit of force constants to given forces (8 atoms, 1,210 three-phonon q-points): 2.7 min on 16 vCPUs (AMD EPYC).", "Together these used 6.5 vCPU-hours."]}}